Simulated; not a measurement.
{"film": "amorphous Al₂SiO₅", "guest": "Nb", "charge": "+2", "method": "Plane-wave PAW DFT in our DFT code, at Γ, in fixed periodic cells with one added atom of the guest. Many starts were proposed by a learned potential, and r²SCAN found every structure here, with a cutoff of 330 eV, coarse grids and a held total spin. Energies are single points at those structures, with a free spin and the program's search for lower electronic states, in r²SCAN, r²SCAN+rVV10 and PBEsol at 570 eV, and in HSE06 and DD-PBE0 at 510 eV. (The cutoffs are smooth, and the program's warnings quote their upper ends, 10% higher.) Another method may prefer another site, spin or path than r²SCAN's. DD-PBE0 is PBE0 with 1/ε∞ of exact exchange, here 0.39. A full shell with a wide gap was tested for a magnetic state only in r²SCAN. There is no spin–orbit coupling, and no thermal or zero-point term. A cell's highest filled and lowest empty Kohn–Sham levels are given where they lie at the guest, shifted for its images, which can put them outside the gap.", "cells": "The film is modelled by 6 periodic cells, with no surface, which were chosen from 8 for a low energy, a wide gap and few dangling bonds. First the learned potential PET-MAD-S 1.6 quenched them from the melt at a median rate of about 70 K/ps, with springs to keep hot anions from pairing. r²SCAN, in an earlier build of our DFT code, then aged each by keeping whichever of over 100 local disturbances lowered it, and r²SCAN+rVV10 relaxed it to zero stress. This record uses 2 of them.", "check_against_measurements": "This film and charge haven't been checked. In the method's main check, which it missed, singly charged ions' barriers in SiO₂ and As₂Se₃ were about a quarter too low. Six looser comparisons were from 56% too low to 31% too high, and four disputed or doubtful measurements were missed by factors of 2 to 9.", "known_errors": "Cells' barriers scatter by a median 21% of their mean. A missed chain leaves a barrier too high, and a missed site too low. Searched twice as hard from another seed, 11 barriers under 2.8 eV moved by a mean of 7% (37% at worst). Higher ones are usually too high: 11 moved by a mean of 12% (39% at worst), mostly downwards. The RPA, at r²SCAN's structures, differed from 113 full shells' barriers by a mean of 4%, and VASP's r²SCAN from 14 barriers by 1%. In cells four times as large, 9 barriers at charge +1 moved by a mean of 1.4%, and 3 other saddles weren't found again. Real films have rarer and deeper traps, and other defects, than a few small cells do.", "film_alone": {"atoms_in_a_cell": {"Al": 28, "O": 70, "Si": 14}, "density_g_per_cm3": 2.85, "r²SCAN_permittivity_at_Γ_as_a_median_of_three_cells": {"static": 6.53, "optical": 2.55}, "gap_at_Γ_eV": {"r²SCAN": 4.64, "r²SCAN+rVV10": 4.55, "PBEsol": 3.92, "HSE06": 5.75, "DD-PBE0": 7.94}}, "definitions": "A cell's barrier is the highest top on the lowest chain of hops found that takes the guest from its lowest site to a site at least 10 Å away, and counts from the lowest site. The search, in r²SCAN, pulled the guest from the low sites in many directions, ran elastic bands between some of them, converged the saddles that mattered, and relaxed to both sides of each. The other methods were run only at the first site and r²SCAN's one or two highest tops, so they can miss their own highest. It's that atom's own barrier, with no field and no other defect. The charge is the whole cell's, and the barrier has no correction for its images. The film's strain energy is that of its atoms as they stand, with the guest taken away, over the untouched film. Its lasting change compares the last site with the first, each emptied and relaxed. Two of the film's atoms count as bonded up to 0.33 Å over their covalent radii's sum, unless both are Si, Ge, B or P and they share two or more N, O or C neighbours. A bond is listed as broken or made only if their distance also changes by over 0.5 Å, and a metal's contacts with metals, Si or Ge aren't listed.", "mean_barrier_eV": {"r²SCAN": 2.87, "r²SCAN+rVV10": 2.89, "PBEsol": 2.57, "HSE06": 2.73, "DD-PBE0": 2.75}, "methods_spread_percent_of_r²SCAN's": 11, "methods_agree_on_the_cells'_order": true, "rates": {"about": "log₁₀ of the rate a second of such a move, from each method's mean barrier, with an assumed prefactor of 10¹³ a second, no field, and the film and the charge unchanged. An error of 0.2 eV is 1.5 powers of ten at 400 °C.", "100 °C": {"r²SCAN": -25.8, "r²SCAN+rVV10": -26.0, "PBEsol": -21.7, "HSE06": -23.9, "DD-PBE0": -24.1, "r²SCAN's_slowest_and_fastest_cells": [-31.4, -20.1]}, "400 °C": {"r²SCAN": -8.5, "r²SCAN+rVV10": -8.6, "PBEsol": -6.2, "HSE06": -7.4, "DD-PBE0": -7.6, "r²SCAN's_slowest_and_fastest_cells": [-11.6, -5.3]}}, "by_cell": {"cell 1": {"search": "13 paths that a learned potential proposed, 495 pulls (10 of them drawing together atoms of the film that had lost a bond) and 11 bands met 202 sites and 53 converged saddles, in 17,039 force calls, of which the last 7,413 gained little or nothing.", "barrier_eV": {"r²SCAN": 3.29, "r²SCAN+rVV10": 3.31, "PBEsol": 2.92, "HSE06": 3.1, "DD-PBE0": 3.1}, "r²SCAN": {"lowest_site": {"film's_bonds_changed": {"broken": {"Al–O": 6, "Si–O": 1}, "made": {"Al–O": 7, "Si–O": 1}}, "neighbours_Å": "O 2.16, O 2.20, O 2.31, O 2.41, O 2.49, O 2.82", "guest's_Bader_charge_e": 1.53, "cell's_moment_μB": 3.0, "guest's_Hirshfeld_moment_μB": 2.43, "highest_filled_level": {"over_the_film's_valence_edge_eV": 2.03, "share_on_the_guest": 0.77}, "film's_strain_energy_eV": 2.48, "atoms_within_3.6_Å_of_the_guest_xyz": "O 1.94 -0.21 0.93; O -0.40 1.90 1.03; O 0.05 1.84 -1.40; O 0.73 -2.13 -0.87; O 0.23 -1.77 1.73; O -2.80 -0.11 -0.32; Al 1.96 -2.13 0.74; Al 0.52 3.04 -0.10; Si -1.32 -2.27 1.79; O -2.32 -1.01 2.13; Al -0.93 -2.97 -1.13; Si -0.31 1.92 2.68; O 2.30 2.44 0.20; O 0.49 0.72 3.28; O 0.00 0.08 -3.39; O -1.71 -2.96 0.41; Si 0.29 1.68 -3.00; Al 1.74 -0.45 2.96; O -1.90 -1.88 -2.25; Al 3.13 1.20 1.18"}, "highest_top": {"distance_from_the_lowest_site_Å": 2.4, "film's_bonds_changed_since_then": {"broken": {"Al–O": 7}, "made": {"Al–O": 5, "Si–O": 1}}, "neighbours_Å": "O 2.12, O 2.21, O 2.21, O 2.30, O 2.36, Si 2.48, O 2.88", "guest's_Bader_charge_e": 1.51, "cell's_moment_μB": 3.0, "guest's_Hirshfeld_moment_μB": 2.33, "highest_filled_level": {"over_the_film's_valence_edge_eV": 1.7, "share_on_the_guest": 0.75}, "lowest_empty_level": {"over_the_film's_valence_edge_eV": 3.17, "share_on_the_guest": 0.38}, "film's_strain_energy_eV": 3.55, "atoms_within_3.6_Å_of_the_guest_xyz": "O -1.65 -1.26 -0.44; O 1.54 0.96 1.26; O 0.85 -1.97 -0.52; O -0.79 1.99 0.83; O 0.88 1.95 -0.97; Si 0.83 2.25 0.63; Si -0.63 -2.62 -0.61; O 2.66 -0.14 -1.10; Al 2.78 -0.28 0.79; Si -2.82 -0.34 -1.16; O -0.08 -1.16 3.05; Al -2.03 2.58 -0.35; O -3.18 1.10 -0.48; O -0.96 -3.31 0.83; O -2.38 0.06 -2.64"}, "hops": [{"top_eV": 0.47, "neighbours_at_the_top_Å": "O 2.19, O 2.23, O 2.26, O 2.32, O 2.53", "next_site_eV": 0.09, "neighbours_there_Å": "O 2.15, O 2.20, O 2.35, O 2.38, O 2.51, O 2.90", "guest_moves_Å": 0.1, "film's_largest_move_Å": 2.0, "lesser_sites_passed": 2}, {"top_eV": 3.29, "neighbours_at_the_top_Å": "O 2.12, O 2.21, O 2.21, O 2.30, O 2.36, Si 2.48, O 2.88", "next_site_eV": 0.7, "neighbours_there_Å": "O 2.12, O 2.21, O 2.23, O 2.29, O 2.54", "guest_moves_Å": 4.4, "film's_largest_move_Å": 0.8, "lesser_sites_passed": 1}, {"top_eV": 1.68, "neighbours_at_the_top_Å": "O 2.18, O 2.27, O 2.29, O 2.37, O 2.46", "next_site_eV": 0.68, "neighbours_there_Å": "O 2.22, O 2.27, O 2.37, O 2.39, O 2.43, O 2.46", "guest_moves_Å": 0.7, "film's_largest_move_Å": 1.6, "lesser_sites_passed": 1}, {"top_eV": 1.7, "neighbours_at_the_top_Å": "O 2.20, O 2.25, O 2.26, O 2.26, O 2.40", "next_site_eV": 1.32, "neighbours_there_Å": "O 2.21, O 2.23, O 2.23, O 2.28, O 2.30, O 2.69", "guest_moves_Å": 2.1, "film's_largest_move_Å": 0.8, "lesser_sites_passed": 2}, {"top_eV": 3.16, "neighbours_at_the_top_Å": "O 2.00, O 2.03, O 2.08, O 2.17", "next_site_eV": 0.82, "neighbours_there_Å": "O 2.17, O 2.20, O 2.28, O 2.29, O 2.39, O 2.60", "guest_moves_Å": 3.5, "film's_largest_move_Å": 0.8}, {"top_eV": 1.85, "neighbours_at_the_top_Å": "O 2.06, O 2.25, O 2.33, O 2.34, O 2.76, O 2.85", "next_site_eV": 1.36, "neighbours_there_Å": "O 2.10, O 2.25, O 2.30, O 2.33, O 2.36", "guest_moves_Å": 2.3, "film's_largest_move_Å": 0.5, "lesser_sites_passed": 2}], "film's_bonds_changed_at_the_end": {"broken": {"Al–O": 6, "Si–O": 1}, "made": {"Al–O": 3, "Si–O": 1}}, "lasting_change_in_the_film_eV": -0.29}}, "cell 2": {"search": "6 paths that a learned potential proposed, 450 pulls and 17 bands met 179 sites and 39 converged saddles, in 14,653 force calls, of which the last 4,178 gained little or nothing. It had gone on from a lower site that was found after it first ended.", "barrier_eV": {"r²SCAN": 2.45, "r²SCAN+rVV10": 2.46, "PBEsol": 2.22, "HSE06": 2.37, "DD-PBE0": 2.39}, "r²SCAN": {"lowest_site": {"film's_bonds_changed": {"broken": {"Al–O": 1, "Si–O": 1}, "made": {"Si–O": 1}}, "neighbours_Å": "O 2.20, O 2.23, O 2.34, O 2.36, O 2.38", "guest's_Bader_charge_e": 1.55, "cell's_moment_μB": 3.0, "guest's_Hirshfeld_moment_μB": 2.47, "highest_filled_level": {"over_the_film's_valence_edge_eV": 1.62, "share_on_the_guest": 0.77}, "film's_strain_energy_eV": 2.03, "atoms_within_3.6_Å_of_the_guest_xyz": "O -0.21 -1.60 -1.50; O 0.56 1.41 -1.63; O -2.18 -0.78 -0.31; O 0.55 1.88 1.33; O 2.29 0.63 0.05; Si 2.09 1.29 1.54; O 0.05 -1.49 2.70; Al -1.96 -1.37 -2.00; O 0.90 -2.96 0.50; Si 0.79 -2.84 -1.10; O -1.66 0.36 -2.67; Al 2.35 1.64 -1.41; Si -0.20 1.06 -3.03; O 2.13 0.14 2.65; Si -3.51 -0.11 0.29; Si -0.37 3.28 1.31"}, "highest_top": {"distance_from_the_lowest_site_Å": 7.6, "film's_bonds_changed_since_then": {"broken": {"Al–O": 1}, "made": {"Al–O": 2}}, "neighbours_Å": "O 2.09, O 2.14, O 2.26, O 2.28, O 2.54", "guest's_Bader_charge_e": 1.53, "cell's_moment_μB": 3.0, "guest's_Hirshfeld_moment_μB": 2.4, "highest_filled_level": {"over_the_film's_valence_edge_eV": 1.53, "share_on_the_guest": 0.74}, "lowest_empty_level": {"over_the_film's_valence_edge_eV": 3.29, "share_on_the_guest": 0.59}, "film's_strain_energy_eV": 2.3, "atoms_within_3.6_Å_of_the_guest_xyz": "O -1.43 0.70 -1.35; O -1.38 -1.00 1.29; O 1.17 -1.25 1.48; O 1.16 1.37 1.41; O 0.86 0.13 -2.38; Si -0.30 1.31 -2.35; Si -0.27 -2.10 1.85; Si 1.82 0.10 2.19; O 0.55 2.41 -1.60; O 3.12 0.45 -0.44; Al 2.69 0.06 -2.06; Al -2.98 -0.30 1.65; O -0.71 -1.94 -2.75; O -0.34 -3.42 0.86; Al -3.16 0.97 -1.32"}, "hops": [{"top_eV": 1.03, "top_is": "the highest point of a pull or a band, as no saddle converged", "neighbours_at_the_top_Å": "O 2.27, O 2.32, O 2.45, O 2.54, O 2.57, O 2.61", "next_site_eV": 0.42, "neighbours_there_Å": "O 2.22, O 2.25, O 2.31, O 2.40, O 2.64", "guest_moves_Å": 0.3, "film's_largest_move_Å": 1.1, "lesser_sites_passed": 1}, {"top_eV": 1.37, "neighbours_at_the_top_Å": "O 2.25, O 2.26, O 2.28, O 2.40, O 2.61", "next_site_eV": 0.98, "neighbours_there_Å": "O 2.27, O 2.29, O 2.31, O 2.32, O 2.41, O 2.63", "guest_moves_Å": 2.0, "film's_largest_move_Å": 0.7, "lesser_sites_passed": 2}, {"top_eV": 1.56, "neighbours_at_the_top_Å": "O 2.18, O 2.24, O 2.28, O 2.29, O 2.52, O 2.85", "next_site_eV": 1.0, "neighbours_there_Å": "O 2.12, O 2.12, O 2.22, O 2.24, O 2.26", "guest_moves_Å": 1.7, "film's_largest_move_Å": 0.8, "lesser_sites_passed": 1}, {"top_eV": 1.95, "top_is": "the highest point of a pull or a band, as no saddle converged", "neighbours_at_the_top_Å": "O 2.04, O 2.13, O 2.33, O 2.36", "next_site_eV": 0.71, "neighbours_there_Å": "O 2.16, O 2.19, O 2.19, O 2.31, O 2.42", "guest_moves_Å": 3.3, "film's_largest_move_Å": 0.8, "lesser_sites_passed": 2}, {"top_eV": 2.45, "neighbours_at_the_top_Å": "O 2.09, O 2.14, O 2.26, O 2.28, O 2.54", "next_site_eV": 1.66, "neighbours_there_Å": "O 2.12, O 2.16, O 2.20, O 2.31, O 2.53", "guest_moves_Å": 3.4, "film's_largest_move_Å": 0.3, "lesser_sites_passed": 1}, {"top_eV": 2.25, "neighbours_at_the_top_Å": "O 2.19, O 2.20, O 2.28, O 2.50", "next_site_eV": 2.04, "neighbours_there_Å": "O 2.20, O 2.21, O 2.33, O 2.38, O 2.41", "guest_moves_Å": 2.1, "film's_largest_move_Å": 0.8, "lesser_sites_passed": 1}], "film's_bonds_changed_at_the_end": {"made": {"Al–O": 1}}, "lasting_change_in_the_film_eV": 0.0}}}, "run_times": ["further relaxations at one charge, in r²SCAN at the searches' cutoff, in our DFT code, 2 runs (113 atoms): 128 to 129 s each on one H100.", "a stretch of the search for hops, in r²SCAN at the searches' cutoff, in our DFT code, 5 runs (113 atoms): 672 to 2,463 s each on one H100.", "searches for saddles and their ends with a learned potential, and not DFT, 4 runs (113 atoms): 441 to 528 s each on one shared H100.", "saddles from proposed paths, in r²SCAN at the searches' cutoff, in our DFT code, 2 runs (113 atoms): 199 to 378 s each on one H100.", "single points in r²SCAN, with the search for lower states, in our DFT code, 8 runs (112 to 113 atoms): 42 to 562 s each on 8 vCPUs (AMD EPYC 9755).", "single points in r²SCAN, then r²SCAN+rVV10, then PBEsol, with the search for lower states, in our DFT code, 5 runs (113 atoms): 168 to 313 s each on 8 vCPUs (AMD EPYC 9755).", "single points in HSE06, then DD-PBE0, with the search for lower states, in our DFT code, 5 runs (113 atoms): 29 to 50 s each on one H100.", "relaxations of the film with the guest taken out, in r²SCAN at the searches' cutoff, in our DFT code, 3 runs (112 atoms): 118 to 293 s each on 4 vCPUs (AMD EPYC 9755).", "bands that could complete a lower chain, in r²SCAN at the searches' cutoff, in our DFT code, 2 runs (113 atoms): 39 to 70 s each on one H100."]}